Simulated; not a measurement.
{"step": "O2* → 2 O*", "covered_by": "acac*, 4 in the cell, or 2.5 a nm²", "abbreviations": {"acac": "acetylacetonate, C5H7O2"}, "face": "Ru(0001)", "about": "Part of a network of reactions for the thermal atomic layer deposition of Ru on itself. The slab was cut from the crystal at rev-vdW-DF2's lattice (a = 2.711, c = 4.276 Å), and is 6.4 Å thick, with its lowest 50% of atoms held. In rev-vdW-DF2's tests of this slab with Cl, CO and an adatom, a finer k-mesh than the energies' moved an energy of adsorption by up to 0.01 eV (0.5%), a wider cell (where the site was the same) by 0.01 eV (0.6%), and more held layers by 0.07 eV (3.3%), where the percentages are of those energies' mean size.", "method": "Plane-wave PAW DFT in our DFT code. rev-vdW-DF2 made the structures and vibrations, from starts that learned potentials proposed, and r²SCAN+rVV10, optB88-vdW and RPBE are single points on those structures. optB88-vdW is close kin to rev-vdW-DF2, so their agreement shows little. RPBE has no dispersion, so it binds large fragments too weakly, to the slab and to each other. A star marks what is adsorbed. Energies are electronic, with no zero-point energy unless they say so. PET-MAD ran with D3 dispersion. The slab is Ru100, with its lowest 50 atoms held, in a cell of 1.59 nm² by 25 Å, with a dipole correction. Its k-mesh is 2×2 shifted for structures and 3×3 shifted for energies, which are extrapolated from a Gaussian smearing of 0.2 eV. Each energy had a search for lower electronic states. rev-vdW-DF2's also tested for a magnet, and the other methods have spin only where it found one. In a bond or a structure the slab's atoms are marked (s) and the layer's (l), and z is from the slab's highest atom under the layer alone. Atoms count as bonded within 1.22 times the sum of their covalent radii plus 0.1 Å, and hollows of different stacking aren't told apart. Wavenumbers are with the slab held still, so by the reduced mass the stretch of a bond to one of its atoms is too low, by up to about half where that atom is much the lighter. The layer is held still too, so the stretch of a heavy atom's bond to one of its light atoms can be several times too low. The layer's copies are spectators, and whatever the equation names is added to them. Every structure has that same count, which stay whole on the slab but are arranged anew, and its energy is taken against the layer alone, as its own search arranged it, which needn't be the lowest way. What is added can squeeze the spectators into the rest of a small cell, which can cost more than on a wide face at this coverage. Only a metal atom that is added, bare or in a complex, may bond to spectators, and not if one of its ligands is their like. Any other bond to one counts as another species, and so as another step. Whether such a layer would form, or last at a process's temperature, isn't tested here. Each reactant and product is at its lowest found, in a cell of its own with the whole layer. But O2* was sought by landing the free molecule, so a lower form may lie behind a barrier. A path may pass through such a form, and the values still count from the given one.", "the_layer_alone_in_rev-vdW-DF2": {"copies_by_their_bonds": {"C to 1 Ru (×2); O to 1 Ru (×2)": 2, "C to 1 Ru (×3); O to 1 Ru; O to 2 Ru": 1, "C to 1 Ru; H to 1 Ru (×2); O to 1 Ru (×2)": 1}}, "search": "The learned potential PET-MAD began 18 scans and 40 guesses with the bonds half made, tried tops in 112 further arrangements of the spectators, and refined the lowest. DFT tried 4 of its lowest paths, and a lower one may exist. Moves between sites, of the spectators too, are taken to be faster than the step.", "known_errors": ["Against 15 barriers of small molecules on Ru, Rh, Ir and NiAl, derived from measurements (three are those of functionals that match molecular beams, one of them RPBE), the mean absolute error was 0.41 eV (46% of the mean size) in rev-vdW-DF2, 0.50 (55%) in r²SCAN+rVV10, 0.35 (39%) in optB88-vdW and 0.16 (18%) in RPBE. On average rev-vdW-DF2 put the 7 from the gas 0.56 eV (77%) too low, the 5 splittings on the surface 0.29 eV (31%) too low and the 3 recombinations 0.28 eV (22%) too high. In rev-vdW-DF2, 29 differences between them of over 0.2 eV (0.87 on average) were 58% off, and 86% had the right sign. So rev-vdW-DF2 missed our pass mark (0.2 eV and 25%, with differences under 50% off and 85% right in sign). RPBE met it. Trends between faces are barely tested. No measured case had a halogen, a precursor or a large ligand, or was on Mo or a silicide.", "That check is of clean faces. Among spectators only two values were checked, water's binding among O on Ru and CO's barrier to burning among O on Rh (with 0.44 of a layer, against the measured 0.5), and the mean absolute error was 0.18 eV (20% of the mean size) in rev-vdW-DF2, 0.33 (37%) in r²SCAN+rVV10, 0.18 (21%) in optB88-vdW and 0.27 (30%) in RPBE. These are too few for a pass.", "A lower arrangement may exist. A fragment that is no step's reactant has seldom had such a start.", "Of 161 random states and tops on covered faces, a search twice as long from another seed found one lower by over 0.1 eV for 29 (18%), by 1.12 eV at most, and only a higher one for 25. It found one for 1 of the 2 that had none.", "In 14 random cases with no spin in the narrower cells, VASP's r²SCAN+rVV10 gave the saddles' heights over their two ends within 0.008 eV of this program's on average (1.0% of their mean size), and 0.04 eV at worst."], "outcome": "On the lowest proposed path DFT found no saddle, and its start relaxed straight to the products. The top is no stationary point: DFT relaxed it with its reacting coordinates held where PET-MAD's path was highest, and with springs on any other bond within the adsorbate that was about to part.", "top_above_the_reactants_eV": {"covered": {"rev-vdW-DF2": 0.39, "r²SCAN+rVV10": 0.37, "optB88-vdW": 0.24, "RPBE": -0.12, "range": "0.51 eV, 182% of their mean size (0.15 eV without RPBE)"}}, "top_above_the_free_molecule_eV": {"covered": {"rev-vdW-DF2": -2.25, "r²SCAN+rVV10": -2.28, "optB88-vdW": -2.39, "RPBE": -1.61, "range": "0.78 eV, 37% of their mean size (0.14 eV without RPBE)", "signs": "agree"}}, "top_above_the_products_eV": {"covered": {"rev-vdW-DF2": 3.73, "r²SCAN+rVV10": 3.77, "optB88-vdW": 3.76, "RPBE": 3.72, "range": "0.05 eV, 1% of their mean size (0.04 eV without RPBE)"}}, "reaction_energy_eV": {"covered": {"rev-vdW-DF2": -3.35, "r²SCAN+rVV10": -3.4, "optB88-vdW": -3.52, "RPBE": -3.85, "range": "0.50 eV, 14% of their mean size (0.17 eV without RPBE)", "signs": "agree"}}, "rates": {"about": "By transition-state theory, at kT/h over the highest in free energy of the top and the two sides, with no tunnelling, diffusion or count of equivalent paths. Where two fragments meet, a constant is per site, and is to be multiplied by both coverages. The adsorbate's atoms vibrate harmonically on a rigid slab, with imaginary modes and those under 50 cm⁻¹ raised to that, which understates the entropy of what is loosely bound. They leave out the layer's own vibrations and the entropy of its arrangements.", "°C": [200, 300, 400], "forward": {"rev-vdW-DF2_zero_point_change_to_the_top_eV": -0.02, "rev-vdW-DF2_prefactor_over_the_top_at_300_°C_per_s": "5.9e+12", "log10_rate_constant_per_s": {"rev-vdW-DF2": [8.8, 9.5, 10.0], "r²SCAN+rVV10": [9.0, 9.7, 10.2], "optB88-vdW": [10.4, 10.9, 11.2], "RPBE": [13.0, 13.1, 13.1], "range": [4.2, 3.6, 3.1], "range_without_RPBE": [1.6, 1.4, 1.2]}}, "backward": {"rev-vdW-DF2_zero_point_change_to_the_top_eV": -0.03, "rev-vdW-DF2_prefactor_over_the_top_at_300_°C_per_s": "1.2e+13", "log10_rate_constant_per_s": {"rev-vdW-DF2": [-26.4, -19.4, -14.6], "r²SCAN+rVV10": [-26.8, -19.8, -14.8], "optB88-vdW": [-26.6, -19.7, -14.8], "RPBE": [-27.5, -20.3, -15.2], "range": [1.1, 0.9, 0.6], "range_without_RPBE": [0.4, 0.4, 0.2]}}, "from_the_gas": {"about": "Of an ideal gas that is trapped at every collision, and then either leaves or takes this step, on 15 sites a nm². It assumes a free way to where the path begins, which may be a ready hole in the layer, so the real chance may be orders of magnitude lower.", "collisions_per_site_and_s_at_10_Pa": [14000.0, 13000.0, 12000.0], "log10_chance_per_collision_if_the_way_in_is_free": {"rev-vdW-DF2": [0.0, 0.0, 0.0], "r²SCAN+rVV10": [0.0, 0.0, 0.0], "optB88-vdW": [0.0, 0.0, 0.0], "RPBE": [0.0, 0.0, 0.0], "range": [0.0, 0.0, 0.0], "range_without_RPBE": [0.0, 0.0, 0.0]}}}, "in_rev-vdW-DF2": {"apart": {"O2*": "O to 1 Ru; O to 2 Ru", "O*": "O to 3 Ru"}, "along_the_path": {"top": {"eV_against_the_top_on_the_structures_mesh": 0.0, "parting_O1–O2_Å": 1.5, "bonded": "O to 1 Ru; O to 2 Ru"}, "after": {"eV_against_the_top_on_the_structures_mesh": -2.14, "parting_O1–O2_Å": 3.07, "bonded": "O to 1 Ru; O to 3 Ru"}}, "at_the_top": {"bonds_to_the_slab_Å": {"O1–Ru(s)": [1.97], "O2–Ru(s)": [2.13, 2.17]}, "own_bonds_Å": {"O1–O2": 1.5}, "bader_charge_e": -1.02, "bader_charges_e": {"O1": -0.48, "O2": -0.54}, "work_function_eV": {"the_layer_alone": 3.63, "with_it": 3.47}, "wavenumbers_cm-1": "195 222 264 338 450 565", "to_the_nearest_spectators_Å": ["O2–H(l) 2.24", "O2–H(l) 2.35", "O1–H(l) 2.55"], "structure_Å": "O1 0.00 0.00 1.75; O2 -0.08 -1.48 1.56; Ru(s) -0.13 0.63 -0.11; Ru(s) -1.43 -1.72 -0.13; Ru(s) 1.17 -1.71 -0.15; H(l) 0.31 -3.68 1.77; H(l) -1.32 -1.39 3.56; H(l) 2.41 0.38 2.49"}}, "notes": ["On the clean face's lowest proposed path DFT found no saddle, as it only falls towards the products, so there is no top to compare.", "Some of the clean face's values are from a cell of another width.", "Where a top lies below the reactants or the products, the barrier is only the rise to the higher of those."], "doubts": ["The barrier to getting through the layer from the gas has no estimate here, and may be what limits this step.", "Some of these results are doubtful; see the notes after them."], "notes_on_the_results": {"doubts": ["In rev-vdW-DF2 2 of 4 starts of O2* didn't stay as they were. The lowest of those became 2 O*, 1.81 eV below the given state, which may be short-lived."]}, "run_times": ["a search for a fragment's layers with the learned potential PET-MAD (226 atoms): 8,138 s on 16 vCPUs (AMD EPYC).", "anneals by molecular dynamics, and relaxations with a learned potential, and not DFT (156 atoms): 108 s on one shared H100.", "relaxations with a learned potential, and not DFT (156 atoms): 3 s on one shared H100.", "rev-vdW-DF2 relaxation of a slab in our DFT code, 4 runs (156 atoms): 301 to 1,219 s each on 16 vCPUs (AMD EPYC).", "a run of our DFT code that needed more memory (156 atoms): 382 s on 16 vCPUs (AMD EPYC).", "rev-vdW-DF2 single point on a slab in our DFT code, with a search for lower electronic states (156 atoms): 546 s on 32 vCPUs (AMD EPYC).", "a search for a fragment's poses with the learned potential PET-MAD (102 atoms): 189 s on 16 vCPUs (AMD EPYC).", "a search for a step's saddles with the learned potential PET-MAD, 2 runs (102 to 158 atoms): 743 to 2,767 s each on 16 vCPUs (AMD EPYC, Intel Xeon).", "a search for a fragment's poses among spectators with the learned potential PET-MAD (158 atoms): 768 s on 16 vCPUs (AMD EPYC).", "rev-vdW-DF2 search for a saddle and its ends in our DFT code, with the learned potential PET-MAD choosing the steps (158 atoms): 10,556 s on 16 vCPUs (Intel Xeon).", "rev-vdW-DF2 single point on a slab in our DFT code, with a search for lower electronic states, 3 runs (156 to 158 atoms): 96 to 1,785 s each on 16 vCPUs (AMD EPYC, Intel Xeon).", "r²SCAN+rVV10 single point on a slab in our DFT code, with a search for lower electronic states, 2 runs (156 to 158 atoms): 398 to 575 s each on 16 vCPUs (AMD EPYC).", "optB88-vdW single point on a slab in our DFT code, with a search for lower electronic states, 2 runs (156 to 158 atoms): 174 to 195 s each on 16 vCPUs (AMD EPYC).", "RPBE single point on a slab in our DFT code, with a search for lower electronic states, 2 runs (156 to 158 atoms): 143 to 209 s each on 16 vCPUs (AMD EPYC, Intel Xeon).", "rev-vdW-DF2 force constants of an adsorbate by finite differences in our DFT code (158 atoms): 652 s on 16 vCPUs (AMD EPYC)."]}